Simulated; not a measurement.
{"formula": "EuVO4", "space_group": "I4_1/amd", "property": "phonon spectrum", "method": {"name": "harmonic phonons by finite displacements in r²SCAN", "program": "The DFT code for the forces and phonopy 4.13 for the interpolation, with our own scripts for the force constants and sums", "known_error": "In our tests of r²SCAN on magnetic insulators, mostly with a U, the highest optical frequency at Γ, without any longitudinal shift, was typically 1% from the measured one and at worst 35% (17 crystals), and the entropy, which lacks the spins' part, up to 22% too low (4)."}, "notes": ["The force constants are from frozen waves at 5 distinct wavevectors, on a superlattice that is at least 12 Å across.", "Its magnetic state has less symmetry than its space group, as has any distortion that comes with it, which can split modes, and where it makes two kinds of one named point, the softer is listed.", "The LO–TO splitting is from Born charges and ε∞ found by perturbation theory with PBEsol+U, on the crystal as relaxed in PBEsol+U, with a U of 8.8 eV on Eu and 2.4 eV on V, so the longitudinal modes and the highest frequency are less sure than the rest.", "The optical frequencies at Γ are without the shift of the longitudinal modes.", "The sums over the modes are given whether or not the crystal survives to each temperature, and leave out anharmonicity, thermal expansion and the spins' part.", "An instability between the calculated wavevectors could be missed, as could a weak one to a uniform strain.", "The Debye temperature is that of a Debye spectrum with the same mean frequency, and can lie far from the usual one, which rests on the sound waves.", "The dispersion's lines are in the reciprocal axes of the conventional cell, and run from Γ up to the wave that doubles the primitive cell. A point with * is interpolated, which is least sure for the lowest branches, and can make a real mode imaginary. At ζ = 0 the longitudinal modes have their shift for that direction. The moments make some equivalent directions unlike. Each line is only one of those, and its indices don't say which.", "Wavevectors q are in the reciprocal axes of the conventional cell.", "The remaining notes are on the crystal's structure and ground state.", "r²SCAN puts Eu's filled 4f levels too high, which narrows the gap of a compound of divalent Eu or closes it, and its volume can be 5% too small. It also binds trivalent Eu too weakly, by about 0.6 eV for each Eu atom beyond its usual error, in our test against measurement.", "Beside the open 4f shell of trivalent Ce, Eu or Yb, the gap in r²SCAN usually opens at the 4f levels, and was 4 to 8 times too narrow in our tests on five oxides.", "r²SCAN can choose the wrong magnetic order, or give one to a crystal that really has none."], "caution": "Some of these results are doubtful; see the notes after them.", "structure": {"origin_choice": 2, "cell": {"a": 7.247, "c": 6.36}, "sites": [["Eu", "4a", 0, 0.75, 0.125], ["V", "4b", 0, 0.25, 0.375], ["O", "16h", 0, 0.0685, 0.2036]], "relaxed_in": "r²SCAN", "starting_structure": "a calculated one from the Materials Project"}, "values": {"has_imaginary_modes": false, "highest_frequency_cm-1": 937, "optical_frequencies_at_gamma_cm-1": [78, 106, 108, 117, 145, 158, 160, 168, 169, 181, 235, 237, 245, 249, 253, 260, 301, 306, 336, 374, 377, 381, 435, 445, 469, 781, 781, 784, 803, 818, 821, 884, 894], "highest_longitudinal_frequency_at_gamma_cm-1": 923, "frequencies_at_zone_boundary_cm-1": {"q = (0, 0, 1)": [47, 47, 89, 89, 123, 123, 154, 154, 163, 163, 174, 174, 220, 220, 250, 250, 251, 251, 284, 284, 296, 296, 362, 362, 405, 405, 468, 468, 775, 775, 831, 831, 866, 866, 884, 884], "q = (1/2, 0, 1/2)": [66, 92, 109, 110, 117, 128, 133, 145, 158, 172, 180, 180, 218, 235, 241, 245, 258, 277, 282, 302, 318, 327, 338, 351, 388, 402, 445, 495, 779, 784, 791, 813, 825, 882, 886, 933], "q = (1/2, 1/2, 0)": [76, 76, 110, 110, 135, 135, 142, 142, 152, 152, 180, 180, 204, 204, 247, 247, 248, 248, 297, 297, 324, 324, 333, 333, 422, 422, 455, 455, 789, 789, 808, 808, 870, 870, 889, 889]}, "dispersion_cm-1": {"(ζ, 0, 0)": {"ζ = 0": [0, 0, 0, 78, 106, 108, 117, 145, 158, 160, 168, 181, 207, 235, 237, 245, 250, 260, 276, 301, 306, 336, 374, 377, 381, 435, 445, 469, 781, 784, 803, 818, 821, 884, 894, 915], "ζ = 1/2*": [42, 54, 94, 111, 121, 127, 127, 138, 157, 163, 167, 194, 197, 224, 240, 241, 248, 260, 275, 299, 314, 329, 333, 373, 399, 431, 444, 473, 780, 789, 805, 826, 844, 882, 887, 899], "ζ = 1": [47, 47, 89, 89, 123, 123, 154, 154, 163, 163, 174, 174, 220, 220, 250, 250, 251, 251, 284, 284, 296, 296, 362, 362, 405, 405, 468, 468, 775, 775, 831, 831, 866, 866, 884, 884]}, "(ζ, ζ, 0)": {"ζ = 0": [0, 0, 0, 78, 106, 108, 117, 145, 158, 160, 169, 181, 204, 235, 237, 245, 249, 260, 280, 301, 306, 336, 374, 377, 381, 435, 445, 469, 781, 784, 803, 818, 821, 884, 894, 915], "ζ = 1/4*": [32, 67, 80, 97, 102, 115, 132, 146, 153, 156, 168, 195, 197, 224, 236, 237, 262, 263, 277, 305, 310, 323, 356, 366, 393, 440, 441, 467, 783, 790, 804, 820, 836, 885, 889, 909], "ζ = 1/2": [78, 78, 112, 112, 131, 131, 139, 139, 150, 150, 176, 176, 208, 208, 245, 245, 248, 248, 296, 296, 324, 324, 334, 334, 423, 423, 455, 455, 790, 790, 812, 812, 872, 872, 892, 892]}, "(0, 0, ζ)": {"ζ = 0": [0, 0, 0, 81, 106, 108, 117, 145, 158, 160, 168, 169, 235, 237, 245, 249, 253, 260, 301, 304, 306, 336, 374, 377, 381, 442, 445, 469, 781, 781, 803, 818, 821, 884, 894, 923], "ζ = 1/2*": [59, 59, 85, 91, 102, 133, 137, 138, 163, 181, 181, 184, 204, 237, 239, 255, 269, 278, 286, 309, 313, 319, 337, 345, 380, 403, 448, 505, 788, 789, 789, 811, 812, 881, 888, 935], "ζ = 1": [47, 47, 89, 89, 123, 123, 154, 154, 163, 163, 174, 174, 220, 220, 250, 250, 251, 251, 284, 284, 296, 296, 362, 362, 405, 405, 468, 468, 775, 775, 831, 831, 866, 866, 884, 884]}}, "density_of_states": {"bin_width_cm-1": 50, "percent_of_modes": [1, 6, 15, 11, 10, 10, 10, 5, 6, 3, 0, 0, 0, 0, 0, 7, 6, 7, 2]}, "mean_frequency_cm-1": 371, "mean_frequency_by_element_cm-1": {"Eu": 131, "V": 425, "O": 418}, "debye_temperature_of_the_mean_frequency_K": 712, "widest_gap_cm-1": 270, "branch_groups": [{"branches": 28, "range_cm-1": [0, 505], "kinetic_energy_percent": {"O": 64, "Eu": 21, "V": 15}}, {"branches": 8, "range_cm-1": [775, 937], "kinetic_energy_percent": {"O": 76, "V": 24}}], "zero_point_energy_meV_per_atom": 69.0, "vibrational_free_energy_meV_per_atom": {"50 K": 69, "100 K": 67, "200 K": 57, "298 K": 38, "600 K": -52, "1000 K": -227}, "vibrational_entropy_J_per_K_mol_atoms": {"50 K": 1.5, "100 K": 5.7, "200 K": 14.2, "298 K": 21.1, "600 K": 35.8, "1000 K": 47.8}, "isochoric_heat_capacity_J_per_K_mol_atoms": {"50 K": 3.4, "100 K": 9.0, "200 K": 15.5, "298 K": 18.8, "600 K": 22.8, "1000 K": 24.1}, "isochoric_specific_heat_at_298_K_J_per_g_K": 0.422, "mean_on_site_force_constant_N_per_m": {"Eu": 191, "V": 794, "O": 231}, "rms_displacement_along_one_axis_at_298_K_Å": {"Eu": 0.074, "V": 0.072, "O": 0.102}, "rms_displacement_along_one_axis_at_0_K_Å": {"Eu": 0.032, "V": 0.037, "O": 0.062}, "rms_displacement_by_axis_at_298_K_Å": {"Eu": {"c": 0.072, "perpendicular to c": 0.076}, "V": {"c": 0.065, "perpendicular to c": 0.076}, "O": {"c": 0.092, "perpendicular to c": 0.107}}}, "measured": ["The measured highest Raman-active phonon that isn't an LO mode is 878 cm⁻¹, at 77 K, by Raman scattering, on a single crystal (Sun, thesis, 1993).", "A measured frequency includes anharmonicity, which a harmonic one leaves out, and a mode that the measurement doesn't see can lie higher.", "Measured: highest zone-centre phonon 871 cm⁻¹ (Raman).", "Measured: highest zone-centre phonon 877.8 cm⁻¹ (77 K, Raman scattering)."], "ground_state": {"method": "r²SCAN", "program": "dft", "energy_above_hull_meV_per_atom": 0, "magnetic_order": "ferromagnetic", "kind_of_order_is_decided_in_this_method": false}, "notes_on_the_results": {"notes": ["Those differ slightly, which adds to the error of any difference between the runs, and can by itself fail a check.", "The zone's boundary is listed only where a wave doubles the cell. The softest mode there has 63% of its kinetic energy on Eu, 19% on O and 18% on V, and moves the atoms mostly perpendicular to c.", "The forces are those of its calculated ferromagnetic order at 0 K.", "The remaining notes are on the crystal's structure and ground state.", "Its Eu has a moment of about 6 μB, which marks it as trivalent, or nearly so. The real trivalent ion has no moment in its ground state, since its orbital moment, which is left out here, cancels its spin. r²SCAN also puts its one empty majority-spin 4f level at or just above the Fermi level, which closes any real gap or makes it far too narrow.", "The magnetic order is undecided, since the lowest states are too close to rank with confidence.", "The gap depends on the order: in r²SCAN and on the same k-points, another state, with opposed spins and no net moment, has a gap that is 0.17 eV wider.", "A distortion to a lower symmetry strains the crystal by up to 0.5% and shifts atoms by up to 0.02 Å, which is averaged out in the structure that is given."]}, "run_times": {"this_property": ["r²SCAN single point, 44 runs (spin-polarised): from 16 s (12 atoms, 360 k-points) to 2.0 min (24 atoms, 180 k-points) on 16 vCPUs (AMD EPYC), summing to 70 min.", "PBEsol+U single point (12 atoms, 4×4×4 k-mesh, spin-polarised): 27 s on 4 vCPUs (AMD EPYC).", "PBEsol+U search for the lowest filling of the orbitals, 2 runs (12 atoms, 3×3×3 k-mesh, spin-polarised, light settings): 6 s to 1.8 min each on 4 vCPUs (AMD EPYC).", "PBEsol+U single point, 3 runs (12 atoms, spin-polarised): from 8 s (32 k-points, light settings) to 11 s (4×4×4 k-mesh) on 4 vCPUs (AMD EPYC), summing to 27 s.", "PBEsol+U relaxation (12 atoms, 4×4×4 k-mesh, spin-polarised, 7 steps): 21 s on 4 vCPUs (AMD EPYC).", "PBEsol+U relaxation (12 atoms, 240 k-points, spin-polarised, 2 steps): 12 s on 16 vCPUs (AMD EPYC).", "PBEsol+U single point with band energies (12 atoms, 240 k-points, bands at 89 k-points, spin-polarised): 14 s on 16 vCPUs (AMD EPYC).", "PBEsol+U single point with band energies, 2 runs (12 atoms, 240 k-points, spin-polarised): 20 s (bands at 11 k-points) and 21 s (bands at 10 k-points) on 4 vCPUs (AMD EPYC).", "PBEsol+U DFPT permittivity and Born charges with their ground state (12 atoms, 105 k-points, 288-point k-mesh for the field's response in a reduced basis, 576-point k-mesh for the sum of the electric susceptibility, spin-polarised): 4.0 min on 16 vCPUs (AMD EPYC).", "phonopy, phonon spectrum and thermal properties from given force constants (12 atoms): 11 s on 4 vCPUs (Intel Xeon).", "phonopy, phonon density of states from given force constants (12 atoms): 5 s on 4 vCPUs (Intel Xeon).", "phonopy, phonon dispersion from given force constants (12 atoms): 2 s on 4 vCPUs (Intel Xeon).", "Together these used 20 vCPU-hours."]}}